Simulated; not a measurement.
{"formula": "NdN", "space_group": "Fm-3m", "property": "surface energy and band edges", "of": {"face": "(2 1 0)", "termination": "NdN, with NdN at 1.15 Å beneath it as cut"}, "method": {"name": "r²SCAN on a slab, with HSE06 for the band edges that are marked so", "program": "our DFT code", "known_error": "In our tests on ten faces, ionisation energies were on average 0.4 eV off in HSE06 and 0.8 in r²SCAN, and up to 1.1 and 1.7 too low (MgO), and seven faces' affinities 0.3 and 0.4 eV off on average, and up to 0.9 and 1.2; the surface energy is untested."}, "notes": ["The cut breaks 20.2 Nd–N (2.58 Å) bonds per nm², for the two new faces together.", "The band edges leave out the 4f levels of Nd, which may really lie in the gap and set the ionisation energy or the affinity.", "The slab is bare and stoichiometric. A learned potential (PET-OMat) chose its cut and starting positions, from which r²SCAN relaxed it, with its middle held. A reconstruction may have been missed.", "The remaining notes are on the crystal's structure and ground state.", "Nd is calculated as trivalent, with its 4f electrons held in the core, so their moment and levels are left out. Its PAW file is pslibrary's, regenerated with an added f projector that was set by agreement with VASP."], "caution": "The crystal's structure or ground state is in some doubt; see the notes after the results.", "structure": {"cell": {"a": 5.156}, "sites": [["Nd", "4a", 0, 0, 0], ["N", "4b", 0.5, 0.5, 0.5]], "relaxed_in": "r²SCAN", "starting_structure": "a measured one from the Crystallography Open Database", "slab": {"atoms": 38, "thickness_A": 21.9, "surface_cell": {"a": 5.16, "b": 6.32, "gamma": 114.1}}}, "values": {"surface_energy_J_per_m2": 1.27, "ionisation_energy_eV": 3.11, "electron_affinity_eV": 2.98, "ionisation_energy_hse06_eV": 3.42, "electron_affinity_hse06_eV": 2.85, "gap_at_face_eV": 0.12, "tensile_surface_stress_averaged_over_directions_N_per_m": 0.4, "outer_atoms_move_out_from_slab_middle_A": {"Nd": -0.12, "N": -0.25}}, "ground_state": {"method": "r²SCAN", "program": "our DFT code", "energy_above_hull_meV_per_atom": 0, "magnetic_order_without_4f_moments": "none"}, "notes_on_the_results": {"notes": ["Another cut of this face gives 1.38 J/m².", "The remaining notes are on the crystal's structure and ground state.", "In r²SCAN, a gap as narrow as this crystal's is often half the real one, or less."]}, "run_times": {"this_property": ["The learned potential PET-OMat, first guess at the structure, which DFT may not use (2 atoms): 10 s on 4 vCPUs (AMD EPYC).", "The learned potential PET-OMat, screening and relaxations of candidate slabs, 3 runs (at most 128 atoms): from 27 s (1 face) to 32 s (7 faces) on 16 vCPUs, summing to 88 s.", "Our DFT code, r²SCAN relaxation in a fixed cell (12 atoms, 49 k-points, cell with vacuum, 4 steps): 14 s on 4 vCPUs (AMD EPYC).", "Our DFT code, r²SCAN relaxation in a fixed cell, 8 runs (cell with vacuum): from 12 s (16 atoms, 49 k-points, 4 steps) to 81 s (76 atoms, 28 k-points, 2 steps) on 16 vCPUs, summing to 5.7 min.", "Our DFT code, r²SCAN single point, 8 runs: from 6 s (2 atoms, 1,080 k-points) to 28 s (28 atoms, 16 k-points, cell with vacuum) on 4 vCPUs (AMD EPYC), summing to 1.7 min.", "Our DFT code, r²SCAN single point, 9 runs: from 17 s (56 atoms, 8 k-points, cell with vacuum) to 2.0 min (76 atoms, 55 k-points, cell with vacuum) on 16 vCPUs (AMD EPYC), summing to 5.6 min.", "Our DFT code, r²SCAN single point with band energies, 4 runs (cell with vacuum): from 10 s (16 atoms, 64 k-points, bands at 23 k-points) to 2.8 min (76 atoms, 55 k-points, bands at 18 k-points) on 16 vCPUs (AMD EPYC), summing to 4.5 min.", "Our DFT code, r²SCAN single point with band energies, 2 runs (2 atoms, bands at 1 k-point): 4 s (432 k-points) and 5 s (8×8×8 k-mesh) on 4 vCPUs (AMD EPYC).", "Our DFT code, HSE06 single point with band energies, 2 runs (2 atoms, 432 k-points): 11 s (bands at 1 k-point) and 25 s (bands at 4 k-points) on 16 vCPUs (AMD EPYC).", "Our DFT code, HSE06 single point, 3 runs (cell with vacuum): from 29 s (12 atoms, 25 k-points) to 20 min (40 atoms, 9 k-points) on 16 vCPUs (AMD EPYC), summing to 29 min.", "Our DFT code, HSE06 single point, unfinished (56 atoms, 8 k-points, cell with vacuum): 5.0 h on 16 vCPUs (AMD EPYC).", "Together these used 93 vCPU-hours.", "These runs were for 4 cuts of its faces together."]}}